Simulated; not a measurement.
{"formula": "Pd5CuAg4", "space_group": "P4/mmm", "property": "relaxed structure and formation energy", "method": {"name": "r²SCAN", "program": "dft", "known_error": "On alloys and other crystals with few anions or none in our tests, it missed measured formation enthalpies by 0.05 eV per atom and volumes by 1.5% on average. Its competing phases and elements may have used any of our builds. Put on one zero, their energies agreed within 0.13 meV per atom in nine of ten, but about one magnetic run in fifty ended in another state."}, "notes": ["A learned potential took the relaxation's first steps, and DFT finished it. No distortion of lower symmetry was looked for, except any that an order of spins or orbitals brings, so the crystal may be unstable against one.", "The hull is built from a list of measured and predicted phases of these elements, in the same method. Most of those were relaxed by a learned potential and then loosely by DFT, which in a few left the potential's cell as it was.", "In our tests the cohesive energies of 22 transition metals missed by 0.4 eV per atom on average, and a compound carries its elements' errors in proportion.", "The states at the Fermi level are averaged over about 0.1 eV.", "A label such as Pd1 counts that element's sites, in the structure's order.", "The formation energy is relative to fcc Pd (ferromagnetic in r²SCAN, unlike the real metal; the moments lower that metal by about 10 meV per Pd atom), fcc Cu and fcc Ag.", "Our list of phases has no other structure of this formula, so none was compared."], "values": {"formation_energy_eV_per_atom": -0.07, "energy_above_hull_meV_per_atom": 15, "cohesive_energy_eV_per_atom": 3.66, "band_gap_eV": 0.0, "states_at_fermi_level_per_eV_per_atom": 0.4, "unenhanced_sommerfeld_coefficient_mJ_per_K2_per_mol_of_atoms": 0.95, "density_g_per_cm3": 11.04, "volume_Å3_per_atom": 15.45, "magnetic_order": "none", "dimensions_of_bonding": 3, "is_polar": false, "nearest_neighbours_Å": {"Pd–Cu": 2.6, "Ag–Ag": 2.82, "Pd–Pd": 2.82}, "neighbours": {"Pd1": "4 Pd at 2.82 Å and 8 Ag at 2.83 Å [cuboctahedron]", "Pd2": "4 Pd at 2.82 Å and 8 Ag at 2.83 Å [cuboctahedron]", "Pd3": "4 Cu at 2.60 Å, 4 Pd at 2.82 Å and 4 Ag at 2.84 Å [cuboctahedron]", "Cu": "8 Pd at 2.60 Å and 4 Cu at 2.82 Å [cuboctahedron]", "Ag1": "4 Ag at 2.82 Å and 8 Pd at 2.83 Å [cuboctahedron]", "Ag2": "4 Ag at 2.82 Å and 8 Pd (4 at 2.83 and 4 at 2.84 Å) [cuboctahedron]"}, "shortest_distances_of_other_pairs_Å": {"Cu–Ag": 3.69}, "lowest_mixture_of_other_formulas": [{"formula": "PdAg", "space_group": "R-3m", "share_of_atoms": 0.8, "formation_energy_eV_per_atom": -0.076, "structure_is_from": "the Materials Project"}, {"formula": "PdCu", "space_group": "Pm-3m", "share_of_atoms": 0.2, "formation_energy_eV_per_atom": -0.124, "structure_is_from": "the Materials Project"}], "energy_above_that_mixture_meV_per_atom": 15}, "structure": {"cell": {"a": 2.816, "c": 19.476}, "sites": [["Pd", "1a", 0, 0, 0], ["Pd", "2g", 0, 0, 0.207], ["Pd", "2g", 0, 0, 0.4145], ["Cu", "1d", 0.5, 0.5, 0.5], ["Ag", "2h", 0.5, 0.5, 0.1035], ["Ag", "2h", 0.5, 0.5, 0.3105]], "relaxed_in": "r²SCAN", "before_relaxation": {"source": "a calculated one from the Alexandria database", "space_group": "P4/mmm", "cell": {"a": 2.833, "c": 19.988}, "sites": [["Pd", "1a", 0, 0, 0], ["Pd", "2g", 0, 0, 0.2069], ["Pd", "2g", 0, 0, 0.4139], ["Cu", "1d", 0.5, 0.5, 0.5], ["Ag", "2h", 0.5, 0.5, 0.1034], ["Ag", "2h", 0.5, 0.5, 0.3101]]}}, "notes_on_the_results": {"notes": ["No lower state came from starting with parallel spins."]}, "run_times": {"relaxation_and_ground_state": ["The learned potential PET-MAD, first guess at the structure, which DFT may not use (10 atoms): 16 s on 4 vCPUs (AMD EPYC).", "r²SCAN single point, 5 runs (10 atoms): from 15 s (196 k-points, light settings) to 37 s (676 k-points) on 4 vCPUs (Intel Xeon), summing to 2.0 min.", "r²SCAN relaxation (10 atoms, 242 k-points, 5 steps): 42 s on 4 vCPUs (Intel Xeon).", "r²SCAN relaxation (10 atoms, 676 k-points, 5 steps): 19 s on 16 vCPUs (Intel Xeon).", "r²SCAN single point with band energies (10 atoms, 288 k-points, bands at 167 k-points): 21 s on 16 vCPUs (Intel Xeon).", "Together these used 23 vCPU-minutes."]}}